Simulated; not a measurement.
{"molecule": "WCl5(thf)", "what": "How pentachloro(tetrahydrofuran)tungsten ionises, takes up an electron and breaks into ions, in the gas", "formula": "C4H8Cl5OW", "ligands": {"thf": "tetrahydrofuran"}, "about": "Each species is calculated as one molecule in vacuum, in its lowest form found. Molecules are chosen to fill series, and some have never been made.", "series": ["The ions of MCl5(thf), in the gas", "The ions of WCl5L (L neutral), in the gas", "Ions by the loss of Cl from MCl5(thf), in the gas", "Ions by the loss of Cl from WCl5L (L neutral), in the gas", "Ions by the loss of thf from MCl5(thf), in the gas", "Ions by the loss of L from WCl5L (L neutral), in the gas"], "method": {"program": "PySCF 2.15.1, with density fitting. Our own code converges most of its orbitals, by direct minimisation, moves the atoms, and does some of its sums in a faster order.", "structures": "Relaxed in ωB97X-D3(BJ) and def2-TZVP (def2-SVP on C and H past 12 atoms), with core potentials beyond Kr, and with diffuse s and p functions for an anion. Differences of its forces gave the harmonic vibrations. Hirshfeld's charges and spins rest on spherical, spin-restricted Hartree–Fock atoms in their ground configurations, with fractional fillings.", "search": "A neutral's shapes, conformers and spins were searched with the learned potential OrbMol-v2, and then with DFT. Each ion was relaxed in its likely spins, first in def2-SVP, from the neutral's structure, from forms that the potential proposed and, with up to 8 atoms, from stretched and bent ones. It's the lowest form that any start reached, even if its bonds changed. Other isomers weren't searched for, and may lie lower.", "energies": "Differences of single points on those structures, with all electrons and scalar relativity (X2C), in x2c-TZVPPall with diffuse s, p and d functions (on H, x2c-TZVPall with a diffuse s). Each electronic state is the lowest found in ωB97X-D3(BJ), and the other methods start from it. Open shells are unrestricted, and so is a singlet where that was found to lower it. The main method is ωB97M-V, whose VV10 term is added after convergence, and B2GP-PLYP is a double hybrid. Each species has the spin that is lowest in ωB97M-V, unless all three other functionals put another lower. PBE0, and r²SCAN more so, tend to spread a hole or an extra electron too widely, which makes such ions too stable. An anion counts only if it holds its electron, in ωB97M-V and at its own structure, since the energy of one that doesn't depends on the basis.", "shared_terms": "Every method's value includes the same spin–orbit shift, from two-component X2C with Boettger's screening, in a split-valence basis, with 30% exact and 70% non-collinear Slater exchange, whose spin part is scaled where a transition metal's spin would otherwise change. In tests that scaling itself lowered a state by up to 0.14 eV (2% of an ionisation energy), and which states had it isn't recorded. The shift can also miss much of a degenerate level's lowering, which matters most in small radicals of heavy metals. Adiabatic values and thresholds are for 0 K, with the same unscaled zero-point energies. Vertical ones have none. An affinity is positive where the anion lies below the neutral.", "neutrals_whose_search_was_refined_in_PBE0-D3(BJ)_in_dft": ["WCl5(thf)", "WCl5", "THF"]}, "checks_against_measurements": ["On 24 measured vertical ionisation energies of transition metals' compounds (d⁰ and d¹⁰ halides and oxides, metallocenes and two carbonyls), ωB97M-V is off by a mean of 0.22 eV (2.3%), which passes the limit of 5% that was set beforehand, as do its trends. It had no case like this one, so this counts as unchecked.", "On 23 measured adiabatic ionisation energies of transition metals' compounds (small oxides, carbonyls, Cp compounds and three monofluorides), ωB97M-V is off by a mean of 0.22 eV (2.9%), which passes the limit of 5% that was set beforehand, as do its trends. It had no case like this one, so this counts as unchecked.", "On 36 measured adiabatic electron affinities of transition metals' compounds (mostly oxides and carbonyls, with only two halides), ωB97M-V is off by a mean of 0.20 eV (9.8%), which passes the limit of 12% that was set beforehand, as do its trends. It had no case like this one, so this counts as unchecked.", "On 14 measured vertical detachment energies (two thirds of them of metal halides' closed-shell anions), ωB97M-V is off by a mean of 0.13 eV (2.7%), but that is too few to judge. It gave no value for 1 more. Its mean signed error is -2.0%, and its largest is 0.22 eV. Its differences between related molecules are 17% off, and 5 of the 5 that are clearly not zero have the right sign. The other methods' mean errors are PBE0-D3(BJ) 11.1% on 14, r²SCAN-D4 15.0% on 14, B2GP-PLYP-D3(BJ) 5.4% on 14, CCSD(T) 1.2% on 14.", "On 16 measured thresholds of dissociative ionisation (of halomethanes, three hydrides and three carbonyls), ωB97M-V is off by a mean of 0.25 eV (2.1%), which passes the limit of 3% that was set beforehand, as do its trends. It had no case like this one, so this counts as unchecked.", "Vertical affinities and the other thresholds have no check of their own."], "check_of_the_search": "120 of these molecules, of up to 25 atoms, were drawn at random and calculated again from other starts, with twice the search. Of 63 main-group ones, 59 kept their ionisation energies and adiabatic affinity within 0.05 eV (about 0.5% of an ionisation energy), and in 1 a value changed by over 0.2 eV or only one search found the ion. Of 57 with a transition metal, 54 kept their ionisation energies and adiabatic affinity within 0.05 eV (about 0.5% of an ionisation energy), and in none a value changed by over 0.2 eV or only one search found the ion.", "check_in_a_second_code": "Psi4 1.11 repeated ωB97M-V's single points for 56 small molecules drawn at random, from its own first guess and with no search for the electronic state. Of 99 adiabatic ionisation energies and affinities, 88 agree within 0.02 eV (about 0.2% of an ionisation energy, or 1% of an affinity), and 9 differ by over 0.1 eV. In 8 of those Psi4's total energies are the higher, as they would be if it stopped in a higher state. The median difference is 0.3 meV. ", "doubts": ["Some of these results are doubtful; see the notes after them."], "ionisation": {"vertical_ionisation_energy": {"eV": {"ωB97M-V": 8.3, "PBE0-D3(BJ)": 7.94, "r²SCAN-D4": 7.65, "B2GP-PLYP-D3(BJ)": 7.72}, "agreement": "They agree on its sign, and span 0.65 eV (8% of ωB97M-V's).", "of_which_eV": {"spin–orbit": 0.11}}, "adiabatic_ionisation_energy": {"eV": {"ωB97M-V": 8.12, "PBE0-D3(BJ)": 7.79, "r²SCAN-D4": 7.56, "B2GP-PLYP-D3(BJ)": 7.63}, "agreement": "They agree on its sign, and span 0.56 eV (7% of ωB97M-V's).", "of_which_eV": {"zero-point": 0.02, "spin–orbit": 0.1}}, "the_ion's_relaxation_from_the_neutral's_structure_in_ωB97M-V_eV": -0.19, "the_orbital_that_is_emptied_in_ωB97M-V": {"percent_on": {"W 5d": 62, "Cl 3p": 34}, "rms_radius_Å": 1.8, "without_that_electron_it_is_a": "singlet"}}, "attachment": {"vertical_electron_affinity": {"eV": {"ωB97M-V": 3.01, "PBE0-D3(BJ)": 2.74, "r²SCAN-D4": 2.54, "B2GP-PLYP-D3(BJ)": 2.7}, "agreement": "They agree on its sign, and span 0.47 eV (16% of ωB97M-V's).", "of_which_eV": {"spin–orbit": 0.06}}, "adiabatic_electron_affinity": {"eV": {"ωB97M-V": 3.29, "PBE0-D3(BJ)": 2.98, "r²SCAN-D4": 2.8, "B2GP-PLYP-D3(BJ)": 2.95}, "agreement": "They agree on its sign, and span 0.49 eV (15% of ωB97M-V's).", "of_which_eV": {"zero-point": 0.03, "spin–orbit": 0.04}}, "anion's_vertical_detachment_energy": {"eV": {"ωB97M-V": 3.49, "PBE0-D3(BJ)": 3.19, "r²SCAN-D4": 2.95, "B2GP-PLYP-D3(BJ)": 3.13}, "agreement": "They agree on its sign, and span 0.54 eV (15% of ωB97M-V's).", "of_which_eV": {"spin–orbit": 0.04}}, "the_ion's_relaxation_from_the_neutral's_structure_in_ωB97M-V_eV": -0.27, "the_extra_electron's_orbital_in_the_relaxed_anion_in_ωB97M-V": {"percent_on": {"W 5d": 67, "Cl 3p": 29}, "rms_radius_Å": 1.7, "without_that_electron_it_is_a": "doublet"}}, "breaking": {"a_threshold_is": "The least energy that an electron has to bring, for two parts at rest in their lowest forms. An ion can appear later than that, since no barrier or rate of breaking is calculated, and attachment happens only at the molecule's resonances, which aren't calculated either. A negative threshold means that the step gives out energy. To break a bond into neutrals or an ion pair, an electron usually has to excite the molecule first, which can take several eV more than the energy given. Only the breaks that are listed were calculated, and another, such as one within a ligand or the loss of H2 or HX, may need less.", "breaks": [{"parts": [{"species": "WCl4(thf)", "name": "tetrachloro(tetrahydrofuran)tungsten", "spins": {"WCl4(thf)": "triplet", "WCl4(thf)⁺": "doublet", "WCl4(thf)⁻": "quartet"}, "in_ωB97M-V_eV": {"adiabatic ionisation energy": 7.42, "adiabatic electron affinity": 2.0}}, {"species": "Cl", "name": "chlorine atom", "spins": {"Cl": "doublet", "Cl⁺": "triplet", "Cl⁻": "singlet"}, "in_ωB97M-V_eV": {"adiabatic ionisation energy": 12.99, "adiabatic electron affinity": 3.59}}], "thresholds": [{"bond dissociation energy at 0 K": "WCl5(thf) → WCl4(thf) + Cl", "eV": {"ωB97M-V": 2.64, "PBE0-D3(BJ)": 2.83, "r²SCAN-D4": 3.03, "B2GP-PLYP-D3(BJ)": 2.92}, "agreement": "They agree on its sign, and span 0.39 eV (15% of ωB97M-V's).", "of_which_eV": {"zero-point": -0.05, "spin–orbit": 0.0}}, {"dissociative ionisation": "e⁻ + WCl5(thf) → WCl4(thf)⁺ + Cl + 2 e⁻", "eV": {"ωB97M-V": 10.06, "PBE0-D3(BJ)": 10.02, "r²SCAN-D4": 10.04, "B2GP-PLYP-D3(BJ)": 10.02}, "agreement": "They agree on its sign, and span 0.04 eV (0% of ωB97M-V's).", "of_which_eV": {"zero-point": -0.03, "spin–orbit": 0.0}, "dissociation_energy_of_WCl5(thf)⁺_into_these_in_ωB97M-V_eV": 1.94}, {"dissociative ionisation": "e⁻ + WCl5(thf) → WCl4(thf) + Cl⁺ + 2 e⁻", "eV": {"ωB97M-V": 15.63, "PBE0-D3(BJ)": 15.8, "r²SCAN-D4": 16.06, "B2GP-PLYP-D3(BJ)": 15.81}, "agreement": "They agree on its sign, and span 0.43 eV (3% of ωB97M-V's).", "of_which_eV": {"zero-point": -0.05, "spin–orbit": 0.02}, "dissociation_energy_of_WCl5(thf)⁺_into_these_in_ωB97M-V_eV": 7.51}, {"dissociative attachment": "e⁻ + WCl5(thf) → WCl4(thf)⁻ + Cl", "eV": {"ωB97M-V": 0.64, "PBE0-D3(BJ)": 1.03, "r²SCAN-D4": 1.34, "B2GP-PLYP-D3(BJ)": 1.14}, "agreement": "They agree on its sign, and span 0.70 eV (109% of ωB97M-V's).", "of_which_eV": {"zero-point": -0.08, "spin–orbit": 0.0}, "dissociation_energy_of_WCl5(thf)⁻_into_these_in_ωB97M-V_eV": 3.93}, {"dissociative attachment": "e⁻ + WCl5(thf) → WCl4(thf) + Cl⁻", "eV": {"ωB97M-V": -0.94, "PBE0-D3(BJ)": -0.69, "r²SCAN-D4": -0.54, "B2GP-PLYP-D3(BJ)": -0.59}, "agreement": "They agree on its sign, and span 0.40 eV (43% of ωB97M-V's).", "of_which_eV": {"zero-point": -0.05, "spin–orbit": 0.04}, "dissociation_energy_of_WCl5(thf)⁻_into_these_in_ωB97M-V_eV": 2.35}, {"ion pair": "e⁻ + WCl5(thf) → WCl4(thf)⁺ + Cl⁻ + e⁻", "eV": {"ωB97M-V": 6.47, "PBE0-D3(BJ)": 6.5, "r²SCAN-D4": 6.47, "B2GP-PLYP-D3(BJ)": 6.51}, "agreement": "They agree on its sign, and span 0.04 eV (1% of ωB97M-V's).", "of_which_eV": {"zero-point": -0.03, "spin–orbit": 0.04}}]}, {"parts": [{"species": "WCl5", "name": "tungsten pentachloride", "spins": {"WCl5": "doublet", "WCl5⁺": "singlet", "WCl5⁻": "triplet"}, "in_ωB97M-V_eV": {"adiabatic ionisation energy": 8.82, "adiabatic electron affinity": 3.58}}, {"species": "THF", "name": "tetrahydrofuran", "spins": {"THF": "singlet", "THF⁺": "doublet"}, "in_ωB97M-V_eV": {"adiabatic ionisation energy": 9.22}, "notes": ["No form of THF⁻ was found that holds its electron and lies less than 1 eV above THF, in ωB97X-D3(BJ) and without zero-point energy."]}], "thresholds": [{"bond dissociation energy at 0 K": "WCl5(thf) → WCl5 + THF", "eV": {"ωB97M-V": 1.1, "PBE0-D3(BJ)": 1.03, "r²SCAN-D4": 1.05, "B2GP-PLYP-D3(BJ)": 1.18}, "agreement": "They agree on its sign, and span 0.15 eV (14% of ωB97M-V's).", "of_which_eV": {"zero-point": -0.08, "spin–orbit": -0.02}}, {"dissociative ionisation": "e⁻ + WCl5(thf) → WCl5⁺ + THF + 2 e⁻", "eV": {"ωB97M-V": 9.92, "PBE0-D3(BJ)": 9.57, "r²SCAN-D4": 9.38, "B2GP-PLYP-D3(BJ)": 9.59}, "agreement": "They agree on its sign, and span 0.54 eV (5% of ωB97M-V's).", "of_which_eV": {"zero-point": -0.06, "spin–orbit": 0.1}, "dissociation_energy_of_WCl5(thf)⁺_into_these_in_ωB97M-V_eV": 1.8}, {"dissociative ionisation": "e⁻ + WCl5(thf) → WCl5 + THF⁺ + 2 e⁻", "eV": {"ωB97M-V": 10.32, "PBE0-D3(BJ)": 10.08, "r²SCAN-D4": 9.97, "B2GP-PLYP-D3(BJ)": 10.51}, "agreement": "They agree on its sign, and span 0.54 eV (5% of ωB97M-V's).", "of_which_eV": {"zero-point": -0.17, "spin–orbit": -0.02}, "dissociation_energy_of_WCl5(thf)⁺_into_these_in_ωB97M-V_eV": 2.2}, {"dissociative attachment": "e⁻ + WCl5(thf) → WCl5⁻ + THF", "eV": {"ωB97M-V": -2.48, "PBE0-D3(BJ)": -2.27, "r²SCAN-D4": -2.07, "B2GP-PLYP-D3(BJ)": -2.09}, "agreement": "They agree on its sign, and span 0.41 eV (17% of ωB97M-V's).", "of_which_eV": {"zero-point": -0.1, "spin–orbit": 0.05}, "dissociation_energy_of_WCl5(thf)⁻_into_these_in_ωB97M-V_eV": 0.81}, {"ion pair": "e⁻ + WCl5(thf) → WCl5⁻ + THF⁺ + e⁻", "eV": {"ωB97M-V": 6.74, "PBE0-D3(BJ)": 6.78, "r²SCAN-D4": 6.85, "B2GP-PLYP-D3(BJ)": 7.24}, "agreement": "They agree on its sign, and span 0.50 eV (7% of ωB97M-V's).", "of_which_eV": {"zero-point": -0.19, "spin–orbit": 0.05}}]}], "notes": ["In ωB97M-V the lowest dissociative ionisation here is e⁻ + WCl5(thf) → WCl5⁺ + THF + 2 e⁻, at 9.92 eV. It's the lowest in the other methods too.", "In ωB97M-V the lowest dissociative attachment here is e⁻ + WCl5(thf) → WCl5⁻ + THF, at -2.48 eV. It's the lowest in the other methods too."]}, "structures": [{"species": "WCl5(thf)", "spin": "doublet", "⟨S²⟩_in_ωB97M-V": 0.75, "in_ωB97X-D3(BJ)": {"parts": [{"part": "W", "count": 1, "Hirshfeld_charge_e": 0.49, "Hirshfeld_spin": 0.74}, {"part": "Cl", "count": 2, "distances_Å": {"W–Cl": 2.316}, "Hirshfeld_charge_e": -0.18, "Hirshfeld_spin": 0.07}, {"part": "Cl", "count": 2, "distances_Å": {"W–Cl": 2.292}, "Hirshfeld_charge_e": -0.14, "Hirshfeld_spin": 0.01}, {"part": "Cl", "count": 1, "distances_Å": {"W–Cl": 2.252}, "Hirshfeld_charge_e": -0.12, "Hirshfeld_spin": 0.08}, {"part": "thf", "count": 1, "distances_Å": {"W–O": 2.153}, "Hirshfeld_charge_e": 0.28, "Hirshfeld_spin": 0.02}], "angles_degrees": {"Cl–W–Cl": [89, 90, 91, 92, 96, 168, 176], "Cl–W–O": [84, 88, 180]}, "zero_point_energy_eV": 3.467, "atoms_Å": "W 0.000 0.000 0.000; Cl -0.358 1.725 -1.503; Cl 0.198 -1.710 1.550; Cl 0.485 1.510 1.655; Cl -0.943 -1.453 -1.501; Cl 2.122 -0.275 -0.702; C -3.984 1.271 1.499; C -4.268 -0.205 1.214; C -2.875 -0.809 1.197; O -2.030 0.261 0.670; C -2.749 1.534 0.656; H -4.814 1.937 1.221; H -3.761 1.424 2.566; H -4.907 -0.681 1.972; H -4.751 -0.325 0.231; H -2.753 -1.678 0.539; H -2.499 -1.055 2.200; H -2.983 1.763 -0.393; H -2.070 2.299 1.053"}}, {"species": "WCl5(thf)⁺", "spin": "singlet", "spins_relaxed": ["singlet", "triplet"], "starts_relaxed": {"by the learned potential": 24, "by DFT": 3}, "in_ωB97X-D3(BJ)": {"parts": [{"part": "W", "count": 1, "Hirshfeld_charge_e": 0.63}, {"part": "Cl", "count": 4, "distances_Å": {"W–Cl": 2.252}, "Hirshfeld_charge_e": -0.01}, {"part": "Cl", "count": 1, "distances_Å": {"W–Cl": 2.192}, "Hirshfeld_charge_e": 0.07}, {"part": "thf", "count": 1, "distances_Å": {"W–O": 2.146}, "Hirshfeld_charge_e": 0.38}], "angles_degrees": {"Cl–W–Cl": [89, 90, 95, 96, 169], "Cl–W–O": [84, 85, 180]}, "zero_point_energy_eV": 3.488, "atoms_Å": "W 0.000 0.000 0.000; Cl 0.926 -1.717 1.124; Cl -1.277 1.628 -0.888; Cl -0.868 -1.458 -1.484; Cl 0.527 1.371 1.710; Cl 1.784 0.460 -1.186; C -3.536 -0.225 2.690; C -3.598 -1.617 2.059; C -2.183 -1.813 1.554; O -1.747 -0.452 1.162; C -2.700 0.551 1.693; H -4.525 0.235 2.822; H -3.038 -0.259 3.671; H -3.877 -2.405 2.773; H -4.315 -1.640 1.224; H -2.087 -2.453 0.669; H -1.489 -2.147 2.339; H -3.283 0.912 0.833; H -2.108 1.371 2.117"}}, {"species": "WCl5(thf)⁻", "spin": "triplet", "⟨S²⟩_in_ωB97M-V": 2.01, "spins_relaxed": ["singlet", "triplet"], "electronic_energies_of_other_low_spins_over_this_one_eV": {"singlet": {"ωB97M-V": 0.33, "PBE0-D3(BJ)": 0.33, "r²SCAN-D4": 0.33, "B2GP-PLYP-D3(BJ)": 0.33, "note": "This is a mixture of spins (⟨S²⟩ is 1.00 in ωB97M-V), so the pure singlet's gap may differ much. It's probably about twice as large."}}, "starts_relaxed": {"by the learned potential": 40, "by DFT": 6}, "in_ωB97X-D3(BJ)": {"parts": [{"part": "W", "count": 1, "Hirshfeld_charge_e": 0.35, "Hirshfeld_spin": 1.56}, {"part": "Cl", "count": 2, "distances_Å": {"W–Cl": 2.399}, "Hirshfeld_charge_e": -0.33, "Hirshfeld_spin": 0.1}, {"part": "Cl", "count": 2, "distances_Å": {"W–Cl": 2.369}, "Hirshfeld_charge_e": -0.29, "Hirshfeld_spin": 0.06}, {"part": "Cl", "count": 1, "distances_Å": {"W–Cl": 2.292}, "Hirshfeld_charge_e": -0.23, "Hirshfeld_spin": 0.07}, {"part": "thf", "count": 1, "distances_Å": {"W–O": 2.169}, "Hirshfeld_charge_e": 0.12, "Hirshfeld_spin": 0.03}], "angles_degrees": {"Cl–W–Cl": [89, 90, 93, 97, 166, 174], "Cl–W–O": [83, 87, 180]}, "zero_point_energy_eV": 3.438, "atoms_Å": "W 0.000 0.000 0.000; Cl -0.089 -1.090 2.135; Cl -0.149 1.161 -2.094; Cl -0.987 -1.897 -1.019; Cl 0.445 2.046 1.107; Cl 2.183 -0.605 -0.349; C -3.988 1.889 0.581; C -4.362 0.417 0.784; C -3.014 -0.217 1.096; O -2.066 0.570 0.332; C -2.670 1.786 -0.173; H -4.741 2.459 0.016; H -3.837 2.384 1.554; H -5.088 0.256 1.595; H -4.779 -0.005 -0.145; H -2.902 -1.260 0.777; H -2.734 -0.134 2.157; H -2.803 1.664 -1.258; H -1.960 2.603 0.011"}}], "notes_on_the_results": {"doubts": ["ωB97M-V lies 0.38 eV outside the other functionals' range for e⁻ + WCl5(thf) → WCl4(thf)⁻ + Cl (and over 0.3 eV for the anion's vertical detachment energy, the adiabatic electron affinity, the adiabatic ionisation energy, the vertical ionisation energy and 1 more threshold), so the main value is unsure. In smaller compounds of transition metals where it did so, CCSD(T) usually lay towards the others."]}, "run_times": ["ωB97X-D3(BJ) relaxations of a neutral species, with its vibrations, and its single points in four functionals and with spin–orbit coupling, and its ions at that structure, its Hartree–Fock orbitals and its dipole in small fields, in PySCF, 2 runs (18 to 19 atoms): 3,310 to 4,489 s each on 16 vCPUs (AMD EPYC).", "search over the ions' shapes, conformers and spins, with the learned potential OrbMol-v2, 4 runs (6 to 19 atoms): 30 to 173 s each on 4 vCPUs (AMD EPYC).", "ωB97X-D3(BJ) relaxations of a cation, with its vibrations, and its single points in four functionals and with spin–orbit coupling, in PySCF, 2 runs (18 to 19 atoms): 1,726 to 2,765 s each on 16 vCPUs (AMD EPYC).", "ωB97X-D3(BJ) relaxations of an anion, with its vibrations, and its single points in four functionals and with spin–orbit coupling, in PySCF, 2 runs (18 to 19 atoms): 4,114 to 4,789 s each on 16 vCPUs (AMD EPYC).", "search over shapes, conformers and spins, with the learned potential OrbMol-v2 (18 atoms): 173 s on 4 vCPUs (AMD EPYC).", "ωB97X-D3(BJ) relaxations of a neutral species, with its vibrations, and its single points in four functionals and with spin–orbit coupling, and its ions at that structure, its Hartree–Fock orbitals and its dipole in small fields, in PySCF, 2 runs (1 to 13 atoms): 20 to 278 s each on 4 vCPUs (AMD EPYC).", "ωB97X-D3(BJ) relaxations of a cation, with its vibrations, and its single points in four functionals and with spin–orbit coupling, in PySCF, 2 runs (1 to 13 atoms): 14 to 252 s each on 4 vCPUs (AMD EPYC).", "ωB97X-D3(BJ) relaxations of an anion, with its vibrations, and its single points in four functionals and with spin–orbit coupling, in PySCF (1 atoms): 13 s on 4 vCPUs (AMD EPYC).", "ωB97X-D3(BJ) relaxations of a neutral species, with its vibrations, and its single points in four functionals and with spin–orbit coupling, and its ions at that structure, its Hartree–Fock orbitals and its dipole in small fields, in PySCF (6 atoms): 1,777 s on 8 vCPUs (AMD EPYC).", "ωB97X-D3(BJ) relaxations of a cation, with its vibrations, and its single points in four functionals and with spin–orbit coupling, in PySCF (6 atoms): 1,019 s on 8 vCPUs (AMD EPYC).", "ωB97X-D3(BJ) relaxations of an anion, with its vibrations, and its single points in four functionals and with spin–orbit coupling, in PySCF (6 atoms): 2,728 s on 8 vCPUs (AMD EPYC).", "ωB97X-D3(BJ) relaxations of an anion, in PySCF (13 atoms): 40 s on 4 vCPUs (Intel Xeon)."]}